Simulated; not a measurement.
{"material": "amorphous SiO₂/largely crystalline HfO₂ with an oxide layer of 50% La and 50% Pr", "family": "dipole layers between amorphous silica and largely crystalline hafnia", "design": {"dopant": "Pr", "codopant": "La", "share": 50}, "added_cations_1e14_per_cm2": {"La": 3.63, "Pr": 3.63}, "method": "Learned potentials made this structure. NEP89 quenched the two films, and PET-MAD relaxed them, and then, with every mass set to 25 u, melted the middle of the stack at 5000 K, held it at 3200 K for 4.5 ps, cooled it to 1400 K in 9 ps and then to 100 K, and relaxed it. r²SCAN in our DFT code at 500 eV (PAW, Γ point, dipole correction) then relaxed it for up to 12 steps, towards 0.12 eV/Å. Atoms tagged 0 stayed where the potentials put them, and those tagged 2 moved as one body. The undoped stacks' and crystalline oxides' values were calculated beforehand in our DFT code, with the same PAW files. A threshold shift is the vacuum step of a blank, which is the same stack with a layer of HfO₂, less this stack's. The learned potential is poor for open 4f shells, so it melted La in place of Pr, and only the DFT relaxation tells the two apart. There Pr is trivalent, with its 4f electrons held in the core, so their levels are left out of the gap.", "check_against_measurements": "This method missed its check: for six elements, differences between mean shifts were 0.32 V off, where 0.25 was allowed and predicting no change gives 0.44. That supports a large change's direction, and not its size. The other quantities are unchecked. No measured shift was compared for Pr.", "limits": "There is no silicon channel, gate metal or fixed charge, and the layer was put at the interface by hand. The potentials have no explicit long-range electrostatics. PET-MAD's energies favour large dipoles more than r²SCAN's do, so it probably exaggerates differences between layers. The slab's free faces can set its gap. The melt's height is fixed by an assumed volume for each oxide, which the added thickness mostly repeats.", "note": "This is one small glass. Its step scatters from glass to glass by 0.6 to 1.2 V, depending on the layer, so only the mean of many is a prediction. A state's shares are as our DFT code divides it among the atoms, and another division would give other shares.", "caution": "Some of these results are doubtful; see the notes after them.", "zero_of_the_shifts": "The blank only adds HfO₂ to HfO₂, which should shift nothing, yet its vacuum step lies 0.26 ± 0.05 V from that of the stack with no layer, for an unknown cause. So the zero of these shifts is unsure by about that much, and those from the blank were mostly more negative than the measured ones.", "threshold_shift_of_all_cells_V": {"mean": -0.665, "standard_error": 0.074, "cells": 126, "mean_from_the_stack_with_no_layer": -0.4}, "r2SCAN": {"vacuum_step_hafnia_less_silica_eV": -0.626, "slab_gap_eV": 4.193, "highest_filled_state_shares": {"O": 0.95, "Si": 0.0, "Hf": 0.04, "La": 0.0, "Pr": 0.0}, "lowest_empty_state_shares": {"O": 0.31, "Si": 0.03, "Hf": 0.03, "La": 0.59, "Pr": 0.03}, "threshold_shift_V": -1.269, "largest_force_left_eV_per_angstrom": 0.05, "dopants": {"La": {"effective_coordination_number": 5.81, "oxygen_bond_angstrom": 2.452, "share_of_its_oxygens_on_Si": 0.18, "share_of_its_oxygens_on_Hf": 0.73}, "Pr": {"effective_coordination_number": 5.56, "oxygen_bond_angstrom": 2.411, "share_of_its_oxygens_on_Si": 0.61, "share_of_its_oxygens_on_Hf": 0.28}}, "Si_O_Si_bridges": 43, "oxygens_on_one_Si": 10, "O_O_bonds": 0}, "structure_from_the_learned_potentials": {"cell_angstrom": [10.5, 10.5, 30.0], "elements": "O O O O Si Si O Si Si Si Si O O Si O O O O Si O O O Si O O O Si Si O Si Si Si Si O O O O Si O O O Si O Si O O O O Si O O O O O O Si Si O Si O O O O O Si O O O O Si O O Hf O O O O O O O O O O O O O O Hf O Hf O Hf O O Hf O O O O O Hf Hf O Hf O O O O O Hf O Hf Hf Hf O Hf O Hf O Hf O O O O O O Hf Hf Hf O Hf O O O Hf Hf Hf O O O O Hf Hf O O La Pr O La Pr La O Pr Pr La O O O O O O O O O", "tags": "11100110101111110100100100100100010101110111101110000011010011101010010111211112112221122211221212112121222222211222121212121112221211212112111211111111111111111111", "positions_angstrom": [[2.121, 3.425, 10.947], [1.94, 2.434, 17.012], [2.064, 4.442, 13.361], [1.158, 9.436, 7.523], [10.282, 9.322, 8.329], [4.731, 7.237, 12.624], [2.021, 1.86, 12.952], [3.871, 9.848, 6.837], [2.785, 3.23, 12.461], [7.702, 5.45, 6.788], [3.993, 0.15, 9.752], [8.219, 6.964, 13.325], [1.061, 5.748, 11.252], [7.14, 5.984, 12.626], [0.207, 8.284, 18.662], [4.333, 3.174, 12.714], [6.388, 6.367, 6.589], [0.147, 0.384, 11.849], [8.786, 3.986, 9.182], [4.925, 8.612, 6.667], [10.352, 4.311, 9.473], [4.45, 1.598, 9.158], [5.206, 7.167, 7.35], [7.992, 9.857, 11.35], [5.641, 7.363, 8.915], [8.546, 9.056, 5.749], [9.722, 7.548, 13.55], [4.771, 2.083, 7.645], [7.656, 3.997, 6.054], [1.296, 4.58, 10.131], [1.164, 9.407, 5.911], [3.706, 4.853, 8.245], [9.131, 0.048, 6.152], [4.914, 4.908, 9.374], [3.899, 6.18, 7.31], [8.204, 3.518, 10.605], [9.299, 10.493, 7.782], [8.456, 0.913, 17.065], [5.968, 0.474, 12.813], [10.069, 8.293, 14.907], [9.624, 7.906, 7.868], [9.637, 9.691, 11.349], [2.09, 9.954, 13.44], [8.622, 3.384, 12.18], [5.387, 10.052, 10.377], [0.422, 7.996, 5.503], [2.804, 0.229, 10.909], [4.333, 6.695, 11.157], [5.486, 6.253, 10.09], [3.931, 3.467, 7.413], [6.352, 2.299, 7.513], [4.395, 0.877, 6.602], [0.125, 0.099, 5.445], [2.744, 9.601, 5.652], [5.765, 8.521, 12.398], [1.759, 0.418, 12.197], [9.46, 7.758, 6.233], [10.018, 8.399, 12.238], [7.792, 2.586, 6.859], [8.871, 6.288, 6.013], [7.612, 4.479, 12.93], [5.725, 6.178, 13.409], [0.416, 4.069, 18.707], [8.246, 1.367, 5.87], [6.365, 9.914, 11.682], [8.867, 2.793, 8.071], [3.507, 7.596, 13.544], [2.251, 5.004, 8.944], [7.91, 5.144, 8.394], [0.739, 5.093, 12.694], [3.472, 9.816, 8.425], [10.275, 9.367, 9.909], [1.71, 2.418, 19.114], [2.854, 7.738, 18.911], [1.405, 9.516, 24.552], [8.321, 4.27, 18.894], [0.407, 9.534, 20.859], [5.612, 2.554, 20.793], [3.739, 5.81, 16.355], [6.648, 6.018, 24.554], [3.085, 9.473, 20.933], [3.063, 5.967, 20.844], [1.72, 7.766, 22.735], [9.463, 9.521, 24.502], [9.459, 6.025, 24.509], [8.457, 1.165, 18.723], [0.329, 2.514, 20.669], [5.5, 0.768, 24.123], [4.25, 4.275, 22.542], [8.092, 6.021, 23.033], [8.408, 9.603, 20.917], [5.672, 6.324, 16.205], [4.25, 0.768, 22.537], [6.976, 4.27, 22.739], [7.07, 6.034, 19.116], [6.975, 0.769, 22.738], [8.336, 5.967, 20.887], [4.206, 6.028, 24.5], [7.765, 6.075, 16.912], [5.744, 4.203, 18.763], [5.504, 4.27, 24.126], [4.48, 0.783, 20.372], [6.974, 7.77, 22.741], [4.392, 4.315, 20.428], [1.723, 0.768, 22.735], [9.502, 0.769, 22.548], [9.462, 2.519, 24.503], [6.649, 9.52, 24.555], [1.72, 4.272, 22.729], [2.838, 9.517, 23.018], [4.207, 9.52, 24.492], [9.655, 0.732, 20.451], [1.716, 9.52, 19.366], [0.257, 0.768, 24.13], [9.501, 4.272, 22.55], [5.5, 7.769, 24.127], [5.883, 4.317, 15.652], [0.258, 4.268, 24.13], [6.846, 6.15, 11.021], [0.255, 7.766, 24.133], [0.59, 0.691, 18.915], [1.404, 6.014, 24.553], [8.136, 7.727, 19.03], [1.405, 2.521, 24.546], [3.095, 0.601, 18.89], [3.08, 2.494, 20.76], [6.964, 2.602, 19.315], [2.84, 6.019, 23.021], [8.09, 9.52, 23.031], [4.207, 2.52, 24.491], [9.724, 4.266, 20.45], [6.649, 2.519, 24.55], [8.316, 2.526, 20.895], [9.839, 0.237, 16.539], [8.092, 2.519, 23.029], [9.563, 7.903, 20.439], [2.839, 2.521, 23.017], [5.51, 8.209, 15.571], [5.597, 6.083, 20.555], [9.502, 7.766, 22.549], [5.338, 9.425, 19.866], [1.686, 5.928, 18.865], [4.336, 7.709, 20.374], [4.249, 7.768, 22.539], [2.998, 4.279, 18.864], [5.186, 9.667, 17.495], [2.153, 7.208, 15.472], [8.248, 2.053, 12.904], [9.427, 4.403, 16.822], [6.224, 2.563, 14.035], [4.219, 3.307, 16.856], [5.588, 1.336, 18.572], [1.419, 0.669, 15.662], [4.381, 9.866, 14.219], [9.006, 8.351, 16.979], [2.744, 9.397, 16.208], [10.108, 3.962, 12.497], [0.751, 6.105, 17.066], [0.316, 6.084, 20.31], [0.241, 6.245, 13.712], [7.384, 10.206, 16.817], [5.578, 7.104, 18.119], [8.173, 2.386, 16.453], [4.642, 1.294, 15.516]]}, "structure_after_r2SCAN": {"cell_angstrom": [10.5, 10.5, 30.0], "elements": "O O O O Si Si O Si Si Si Si O O Si O O O O Si O O O Si O O O Si Si O Si Si Si Si O O O O Si O O O Si O Si O O O O Si O O O O O O Si Si O Si O O O O O Si O O O O Si O O Hf O O O O O O O O O O O O O O Hf O Hf O Hf O O Hf O O O O O Hf Hf O Hf O O O O O Hf O Hf Hf Hf O Hf O Hf O Hf O O O O O O Hf Hf Hf O Hf O O O Hf Hf Hf O O O O Hf Hf O O La Pr O La Pr La O Pr Pr La O O O O O O O O O", "tags": "11100110101111110100100100100100010101110111101110000011010011101010010111211112112221122211221212112121222222211222121212121112221211212112111211111111111111111111", "positions_angstrom": [[2.011, 3.418, 10.931], [1.367, 2.511, 16.767], [1.908, 4.451, 13.344], [1.158, 9.436, 7.523], [10.282, 9.322, 8.329], [4.559, 7.3, 12.606], [1.873, 1.875, 12.921], [3.871, 9.848, 6.837], [2.652, 3.253, 12.449], [7.702, 5.45, 6.788], [3.918, 0.179, 9.745], [8.099, 6.946, 13.373], [1.011, 5.782, 11.213], [6.984, 6.007, 12.662], [-0.436, 8.482, 18.427], [4.197, 3.203, 12.68], [6.388, 6.367, 6.589], [-0.034, 0.508, 11.721], [8.786, 3.986, 9.182], [4.925, 8.612, 6.667], [10.337, 4.332, 9.438], [4.45, 1.598, 9.158], [5.206, 7.167, 7.35], [7.839, 9.928, 11.295], [5.641, 7.363, 8.915], [8.546, 9.056, 5.749], [9.573, 7.63, 13.512], [4.771, 2.083, 7.645], [7.656, 3.997, 6.054], [1.264, 4.606, 10.111], [1.164, 9.407, 5.911], [3.706, 4.853, 8.245], [9.131, 0.048, 6.152], [4.902, 4.917, 9.381], [3.899, 6.18, 7.31], [8.169, 3.549, 10.604], [9.299, 10.493, 7.782], [7.95, 1.068, 16.825], [5.811, 0.536, 12.793], [9.872, 8.414, 14.858], [9.624, 7.906, 7.868], [9.48, 9.767, 11.286], [1.801, 9.956, 13.298], [8.487, 3.431, 12.208], [5.262, 10.041, 10.389], [0.422, 7.996, 5.503], [2.681, 0.302, 10.848], [4.249, 6.735, 11.121], [5.431, 6.278, 10.101], [3.931, 3.467, 7.413], [6.352, 2.299, 7.513], [4.395, 0.877, 6.602], [0.125, 0.099, 5.445], [2.744, 9.601, 5.652], [5.613, 8.579, 12.422], [1.573, 0.477, 12.089], [9.46, 7.758, 6.233], [9.809, 8.487, 12.201], [7.792, 2.586, 6.859], [8.871, 6.288, 6.013], [7.403, 4.481, 12.942], [5.562, 6.257, 13.415], [-0.14, 4.196, 18.509], [8.246, 1.367, 5.87], [6.23, 9.958, 11.695], [8.867, 2.793, 8.071], [3.278, 7.638, 13.45], [2.251, 5.004, 8.944], [7.91, 5.144, 8.394], [0.634, 5.179, 12.664], [3.472, 9.816, 8.425], [10.205, 9.362, 9.904], [1.134, 2.523, 18.898], [2.24, 7.866, 18.667], [0.782, 9.65, 24.333], [7.748, 4.406, 18.704], [-0.195, 9.665, 20.654], [5.02, 2.695, 20.613], [3.261, 5.888, 16.207], [6.024, 6.152, 24.335], [2.468, 9.588, 20.715], [2.447, 6.09, 20.596], [1.096, 7.899, 22.516], [8.839, 9.655, 24.283], [8.836, 6.159, 24.29], [7.91, 1.379, 18.465], [-0.262, 2.653, 20.454], [4.877, 0.902, 23.904], [3.626, 4.409, 22.323], [7.468, 6.155, 22.813], [7.795, 9.76, 20.681], [5.18, 6.421, 16.046], [3.626, 0.902, 22.318], [6.352, 4.404, 22.52], [6.484, 6.17, 18.951], [6.351, 0.903, 22.519], [7.732, 6.107, 20.68], [3.582, 6.162, 24.281], [7.221, 6.225, 16.733], [5.18, 4.35, 18.581], [4.88, 4.403, 23.907], [3.881, 0.924, 20.183], [6.35, 7.904, 22.522], [3.809, 4.442, 20.22], [1.1, 0.902, 22.516], [8.879, 0.903, 22.329], [8.838, 2.653, 24.284], [6.025, 9.654, 24.335], [1.097, 4.406, 22.51], [2.214, 9.651, 22.799], [3.583, 9.654, 24.272], [9.056, 0.874, 20.237], [1.112, 9.654, 19.155], [-0.366, 0.901, 23.91], [8.878, 4.406, 22.33], [4.876, 7.903, 23.908], [5.409, 4.4, 15.525], [-0.366, 4.402, 23.911], [6.77, 6.19, 11.053], [-0.368, 7.9, 23.914], [-0.004, 0.825, 18.722], [0.781, 6.148, 24.334], [7.538, 7.87, 18.814], [0.781, 2.655, 24.327], [2.508, 0.732, 18.698], [2.477, 2.617, 20.557], [6.372, 2.747, 19.127], [2.217, 6.153, 22.802], [7.466, 9.654, 22.812], [3.584, 2.654, 24.272], [9.14, 4.402, 20.246], [6.025, 2.653, 24.331], [7.716, 2.65, 20.687], [9.324, 0.374, 16.31], [7.469, 2.653, 22.81], [8.96, 8.057, 20.213], [2.216, 2.655, 22.797], [5.068, 8.33, 15.442], [4.994, 6.212, 20.386], [8.879, 7.9, 22.329], [4.735, 9.565, 19.701], [1.14, 6.012, 18.677], [3.738, 7.836, 20.139], [3.626, 7.902, 22.32], [2.438, 4.357, 18.65], [4.634, 9.84, 17.334], [1.791, 7.423, 15.406], [8.181, 2.101, 12.959], [8.929, 4.574, 16.652], [6.047, 2.579, 14.076], [3.668, 3.412, 16.617], [5.001, 1.486, 18.394], [0.906, 0.727, 15.418], [4.069, 9.976, 14.044], [8.415, 8.49, 16.753], [2.356, 9.593, 16.072], [9.932, 4.118, 12.527], [0.262, 6.221, 16.853], [-0.3, 6.23, 20.053], [0.181, 6.402, 13.624], [6.864, 10.374, 16.59], [4.986, 7.234, 17.969], [7.672, 2.511, 16.132], [4.318, 1.379, 15.365]]}, "notes_on_the_results": {"known_limit": "Where our DFT code holds a lanthanide's 4f shell in the core, it uses pslibrary's PAW files with an added f projector. That projector was set by agreement with VASP, so a repeat in VASP isn't wholly independent. "}, "run_times": ["melt and quench of 2 cells with the learned potential PET-MAD, 64 runs (164 atoms): 2,612 to 6,873 s each on 4 vCPUs (AMD EPYC, Intel Xeon).", "r²SCAN relaxation in our DFT code, 126 runs (164 atoms): 172 to 1,145 s each on 16 vCPUs (AMD EPYC, Intel Xeon).", "HSE06 single point in our DFT code, 4 runs (164 atoms): 485 to 807 s each on 16 vCPUs (AMD EPYC, Intel Xeon)."]}